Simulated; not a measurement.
{"formula": "Rh4Sb3Te5", "space_group": "R3", "property": "electric field gradients and quadrupole couplings", "method": {"name": "r²SCAN", "program": "dft", "known_error": "In our tests on 74 crystals, 83 quadrupole couplings of various elements lay typically 10% from the measured ones, and within 25% four times in five, though small ones can be far off."}, "notes": ["The gradients are for atoms at rest. Vzz is the tensor's principal value of largest size. A coupling is the size of eQVzz/h, for the isotope's tabulated quadrupole moment Q (Stone, IAEA, INDC(NDS)-0833, 2021). A site's number counts its element's sites in the structure's order.", "Spin–orbit coupling is left out, which can move the gradients at and beside Sb and Te. In our tests it moved some heavy elements' by next to nothing, and Bi's in Bi₂Se₃ by over half."], "structure": {"cell": {"a": 9.132, "c": 11.203}, "sites": [["Rh", "3a", 0, 0, 0], ["Rh", "9b", 0.0015, 0.4981, 0.9975], ["Sb", "9b", 0.0031, 0.2496, 0.122], ["Te", "3a", 0, 0, 0.3685], ["Te", "3a", 0, 0, 0.6275], ["Te", "9b", 0.0846, 0.6683, 0.5405]], "relaxed_in": "r²SCAN", "starting_structure": "a calculated one, made by putting other elements into a structure from the Materials Project or the Crystallography Open Database and relaxing it with the learned potential PET-OMat"}, "values": {"sites": {"Rh1": {"Vzz_1e21_V_per_m2": -4.69, "asymmetry": 0.0}, "Rh2": {"Vzz_1e21_V_per_m2": -5.04, "asymmetry": 0.51}, "Sb": {"Vzz_1e21_V_per_m2": 28.6, "asymmetry": 0.08, "Vzz_axis": "towards a neighbouring Te", "isotope": "121Sb", "quadrupole_coupling_size_MHz": 376, "highest_NQR_line_MHz": 113}, "Te1": {"Vzz_1e21_V_per_m2": 24.4, "asymmetry": 0.0}, "Te2": {"Vzz_1e21_V_per_m2": 23.1, "asymmetry": 0.0}, "Te3": {"Vzz_1e21_V_per_m2": 8.87, "asymmetry": 0.15}}}, "ground_state": {"method": "r²SCAN", "program": "dft", "energy_above_hull_meV_per_atom": 15, "magnetic_order": "none"}, "notes_on_the_results": {"notes": ["Among the atoms of Sb, Vzz lies along 3 different directions.", "By Löwdin's projections, Sb's p orbital along the axis of Vzz holds 0.88 electrons, and the two across it 1.16 each on average. These counts move charge from anions to cations, so they compare only between sites with like neighbours, and to about 0.03 electron. In our tests such counts followed large changes of a gradient, but not always those of about 10%.", "At Rh1, Rh2, Te1, Te2 and Te3, a coarser mesh of k-points may change the gradient by up to a quarter, or by 0.04 × 10²¹ V/m² where it is small."]}, "run_times": {"this_property": ["r²SCAN single point with electric field gradients, 2 runs (12 atoms): 23 s (432 k-points) and 34 s (686 k-points) on 16 vCPUs (AMD EPYC).", "r²SCAN single point (12 atoms, 432 k-points): 32 s on 16 vCPUs (AMD EPYC).", "Together these used 24 vCPU-minutes."]}}